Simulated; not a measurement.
{"formula": "La2Zn3In2", "space_group": "C2/m", "property": "plasma frequency and Fermi velocity", "method": {"name": "r²SCAN", "program": "The DFT code and BoltzTraP2 26.3.1", "known_error": "In our tests on 28 metals, its plasma frequencies missed the measured ones by 13% in the median and were mostly too high, most of all in the magnets Fe and FeSn, at 1.7 and 2.6 times the measured."}, "notes": ["BoltzTraP2 interpolated the bands from 951 irreducible k-points. The sums over the Fermi surface are at 300 K, without spin–orbit coupling. The plasma frequency is Drude's, unscreened. All electrons are taken to have one mean free path λ, which isn't calculated. Correlations that make electrons heavier are left out."], "structure": {"cell": {"a": 11.479, "b": 4.597, "c": 6.938, "beta": 114.47}, "sites": [["La", "4i", 0.3496, 0, 0.2316], ["Zn", "2a", 0, 0, 0], ["Zn", "4i", 0.0758, 0, 0.4071], ["In", "4i", 0.3464, 0, 0.7292]], "relaxed_in": "r²SCAN", "starting_structure": "a calculated one from the Alexandria database"}, "values": {"plasma_frequency_eV": 3.65, "rms_fermi_velocity_1e5_m_per_s": 4.88, "resistivity_times_mean_free_path_1e-16_ohm_m2": 19.4, "lowest_plasma_frequency_eV": 3.31, "highest_plasma_frequency_eV": 3.93, "resistivity_times_mean_free_path_along_best_axis_1e-16_ohm_m2": 17.3, "resistivity_times_mean_free_path_along_worst_axis_1e-16_ohm_m2": 22.1}, "ground_state": {"method": "r²SCAN", "program": "dft", "energy_above_hull_meV_per_atom": 62, "magnetic_order": "none"}, "notes_on_the_results": {"notes": ["The plasma frequency is 3.93 eV along b, 3.67 at 9° from [101] and 3.31 at 21° from c, with a root mean square of 3.65. On their own k-mesh, these sums have 0.51 states per eV and atom at the Fermi level.", "The resistivity times λ is 17.3 × 10⁻¹⁶ Ω m² along b, 19.4 at 9° from [101] and 22.1 at 20° from c, with a harmonic mean of 19.4."]}, "run_times": {"this_property": ["r²SCAN single point with band energies, 5 runs (7 atoms, 288 k-points): from 8 s (bands at 139 k-points) to 18 s (bands at 951 k-points) on 16 vCPUs (AMD EPYC), summing to 68 s.", "BoltzTraP2, band interpolation and Boltzmann transport, 3 runs (7 atoms, 5 bands): from 5 s (139 irreducible k-points) to 6 s (951 irreducible k-points) on 4 vCPUs (AMD EPYC), summing to 16 s.", "Together these used 19 vCPU-minutes."]}}